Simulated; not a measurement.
{"material": "amorphous Al₅₁Zr₂₉Hf₂₀ oxide", "family": "amorphous high-κ oxides", "design": {"base": "Al", "second": "Hf", "second_percent": 20, "third": "Zr", "third_percent": 29, "fourth": null, "fourth_percent": 0, "nitrogen": 0}, "nominal_atomic_percent": {"Al": 18.58, "Hf": 7.29, "O": 63.57, "Zr": 10.56}, "method": "One cell of this glass, which learned potentials quenched from the melt and DFT then relaxed. One cell's values scatter about the glass's. Springs kept the hot anions from pairing. So fast a quench leaves more disorder than a real glass has, and the composition may really crystallise or unmix. VASP then calculated the cells in r²SCAN+rVV10 at one k-point, without spin. A cell counts as relaxed if no force is over 0.15 eV/Å. A learned potential proposes how the ions follow a strain or a field, and directions in which it slides are pinned. That can leave one cell's modulus a fifth too high. The moduli are Voigt's averages, an upper bound. Neighbours are counted within 1.32 times the cation's usual distance to its three nearest anions, and their means are over the cations. The mean bond length averages each kind of bond's median. The formation energy is from the elements' crystals and molecules, whose runs had their own cutoff and k-meshes, with no correction. The electrons' responses are plain r²SCAN's. The spectrum is of independent electrons on a finer mesh, with the empty bands raised by HSE06's shift. Tauc's line is fitted where α is 30,000 to 200,000 per cm, and no gap is given where it ends well below the cells' lowest transitions. The index is at 633 nm, from ε∞ in a finite field, with that spectrum's dispersion.", "check_against_measurements": {"summary": "Against measurements on dense films and bulk glasses of oxides and oxynitrides, this method's mean error, and its root-mean-square error in a change, were: density 1% low and 5% (45 cases); Young's modulus 18% low and 21% (29 cases); index 1% high and 3% (34 cases); dielectric constant κ 3% low and 37% (76 cases); Tauc gap 13% low and 23% (31 cases, and 1 with no value). Over amorphous materials of all sorts, they were 1% high and 2% for 50 bond lengths, and 1% high and 13% for 53 coordination numbers. No formation energy or thermal conductivity was compared.", "properties": {"density": {"bar": "met", "least_change_taken_as_resolved": "12%"}, "Young's modulus": {"bar": "missed, with an error in a change of 21% (23% among films), against a bar of 11% and 64% for predicting no change", "least_change_taken_as_resolved": "26%"}, "refractive index": {"bar": "missed, with an error in a change of 4.1% among films, against a bar of 3.5% and 19% for predicting no change", "least_change_taken_as_resolved": "7%"}, "dielectric constant κ": {"bar": "missed, with an error in a change of 37% (45% among films), against a bar of 15% and 90% for predicting no change", "least_change_taken_as_resolved": "57%"}, "Tauc gap": {"bar": "missed, with an error in a change of 23%, against a bar of 9% and 39% for predicting no change", "least_change_taken_as_resolved": "26%"}, "mean bond length": {"bar": "missed, with an error in a change of 2.7% among films, against a bar of 2% and 22% for predicting no change", "least_change_taken_as_resolved": "4%"}, "mean coordination number": {"bar": "missed, with an error in a change of 13% (15% among films), against a bar of 10% and 69% for predicting no change", "least_change_taken_as_resolved": "17%"}}}, "atoms_in_the_cell": {"Al": 18, "Hf": 7, "O": 61, "Zr": 10}, "density_g_per_cm3": 5.389, "youngs_modulus_gpa": 147.878, "mean_coordination": 5.514, "mean_bond_length_angstrom": 1.998, "formation_energy_ev_per_atom": -3.445, "bulk_modulus_gpa": 129.853, "shear_modulus_gpa": 56.433, "failures": [], "structure_from_the_learned_potential": {"cubic_cell_side_angstrom": 10.399, "positions_angstrom": {"Al": [[3.682, 6.327, 0.336], [5.353, 9.182, 10.192], [4.005, 0.559, 2.177], [6.809, 8.483, 6.376], [2.894, 8.572, 8.909], [1.659, 1.948, 3.321], [6.277, 2.26, 0.964], [10.307, 9.189, 8.647], [5.282, 6.301, 3.107], [7.718, 7.112, 9.254], [8.38, 3.036, 6.299], [5.955, 9.327, 3.024], [7.509, 5.936, 6.556], [1.375, 6.372, 7.477], [4.527, 6.113, 6.045], [4.669, 3.293, 3.768], [0.399, 8.482, 5.512], [7.292, 3.547, 3.45]], "Hf": [[3.95, 9.187, 5.554], [9.259, 0.616, 3.637], [8.397, 7.598, 3.352], [8.605, 9.636, 0.68], [0.28, 6.988, 0.417], [2.379, 6.858, 3.524], [0.325, 1.211, 6.624]], "O": [[1.651, 5.287, 4.428], [9.835, 0.838, 1.521], [10.333, 9.519, 6.817], [2.9, 9.977, 9.94], [0.617, 2.888, 10.081], [5.874, 2.57, 9.671], [0.993, 0.482, 8.529], [3.872, 6.396, 2.06], [0.803, 3.139, 2.402], [8.856, 10.226, 9.144], [7.134, 0.73, 0.503], [1.012, 4.728, 8.084], [7.478, 7.392, 7.574], [3.05, 2.611, 4.154], [5.796, 4.664, 3.218], [7.354, 3.459, 1.656], [1.401, 7.699, 8.663], [0.313, 9.253, 0.102], [8.034, 4.195, 4.949], [2.08, 8.414, 4.883], [4.232, 4.46, 5.162], [6.327, 9.455, 4.869], [9.439, 7.51, 9.208], [7.369, 5.331, 9.241], [4.3, 7.003, 4.438], [8.836, 4.826, 7.017], [6.387, 7.586, 2.761], [5.091, 7.877, 6.566], [8.571, 1.328, 5.454], [6.145, 2.375, 4.273], [9.012, 7.754, 1.435], [7.583, 7.079, 5.202], [4.497, 0.67, 6.3], [3.71, 3.52, 7.861], [8.483, 2.707, 9.877], [2.943, 5.982, 6.833], [4.86, 2.13, 2.073], [4.313, 10.027, 3.673], [2.944, 2.032, 9.914], [6.831, 2.529, 7.19], [5.287, 0.089, 8.981], [4.204, 7.749, 9.801], [7.742, 9.792, 2.716], [2.196, 1.858, 6.77], [8.792, 2.491, 3.235], [0.43, 3.31, 5.581], [5.902, 5.313, 6.869], [9.443, 2.387, 7.602], [2.291, 0.833, 2.046], [0.704, 0.878, 4.439], [3.018, 9.394, 7.37], [2.033, 5.793, 0.04], [9.681, 8.901, 4.224], [9.78, 5.099, 0.366], [1.292, 7.456, 2.075], [0.235, 6.806, 6.165], [9.39, 5.892, 3.361], [5.074, 9.723, 1.442], [4.353, 4.887, 10.01], [7.124, 10.114, 7.158], [6.945, 8.396, 10.209]], "Zr": [[5.664, 4.225, 8.637], [3.447, 0.902, 8.249], [1.257, 0.81, 0.181], [2.392, 3.922, 9.489], [9.511, 3.141, 1.371], [6.361, 0.985, 5.737], [7.286, 1.076, 8.821], [10.056, 5.088, 5.024], [2.548, 3.755, 5.977], [9.412, 4.145, 8.945]]}}, "structure_relaxed_by_dft": {"cubic_cell_side_angstrom": 10.374, "positions_angstrom": {"Al": [[3.685, 6.305, 0.331], [5.35, 9.159, 10.164], [3.99, 0.561, 2.159], [6.799, 8.456, 6.372], [2.893, 8.55, 8.882], [1.66, 1.938, 3.32], [6.26, 2.26, 0.956], [10.291, 9.162, 8.622], [5.275, 6.291, 3.1], [7.703, 7.081, 9.23], [8.37, 3.026, 6.289], [5.93, 9.308, 3.017], [7.5, 5.895, 6.513], [1.358, 6.362, 7.451], [4.515, 6.109, 6.04], [4.656, 3.285, 3.751], [0.396, 8.458, 5.483], [7.276, 3.554, 3.45]], "Hf": [[3.951, 9.162, 5.538], [9.241, 0.619, 3.616], [8.371, 7.57, 3.333], [8.582, 9.62, 0.681], [0.288, 6.984, 0.423], [2.388, 6.841, 3.516], [0.314, 1.203, 6.609]], "O": [[1.641, 5.268, 4.407], [9.812, 0.835, 1.538], [10.304, 9.484, 6.795], [2.896, 9.954, 9.912], [0.614, 2.893, 10.073], [5.846, 2.544, 9.64], [0.969, 0.477, 8.508], [3.864, 6.379, 2.055], [0.816, 3.156, 2.429], [8.84, 10.191, 9.126], [7.116, 0.729, 0.501], [1.012, 4.719, 8.068], [7.47, 7.35, 7.548], [3.046, 2.59, 4.163], [5.789, 4.657, 3.209], [7.339, 3.448, 1.656], [1.393, 7.692, 8.634], [0.315, 9.223, 0.105], [7.981, 4.2, 4.968], [2.079, 8.392, 4.872], [4.213, 4.467, 5.136], [6.275, 9.411, 4.868], [9.42, 7.485, 9.181], [7.35, 5.304, 9.219], [4.306, 7.009, 4.434], [8.838, 4.812, 7.005], [6.372, 7.575, 2.739], [5.078, 7.855, 6.58], [8.558, 1.323, 5.443], [6.135, 2.366, 4.25], [8.989, 7.745, 1.429], [7.56, 7.057, 5.176], [4.493, 0.681, 6.29], [3.71, 3.516, 7.832], [8.463, 2.703, 9.871], [2.929, 5.97, 6.818], [4.836, 2.137, 2.059], [4.295, 10.024, 3.664], [2.941, 2.027, 9.888], [6.811, 2.537, 7.17], [5.293, 0.075, 8.947], [4.2, 7.731, 9.776], [7.709, 9.786, 2.726], [2.184, 1.855, 6.763], [8.795, 2.52, 3.252], [0.399, 3.289, 5.59], [5.887, 5.297, 6.842], [9.393, 2.354, 7.608], [2.277, 0.833, 2.038], [0.707, 0.871, 4.429], [3.013, 9.376, 7.348], [2.029, 5.792, 0.043], [9.653, 8.877, 4.201], [9.749, 5.103, 0.371], [1.269, 7.45, 2.101], [0.222, 6.784, 6.13], [9.314, 5.824, 3.312], [5.058, 9.699, 1.434], [4.349, 4.867, 9.98], [7.128, 10.089, 7.132], [6.934, 8.366, 10.185]], "Zr": [[5.655, 4.194, 8.591], [3.461, 0.9, 8.223], [1.251, 0.811, 0.174], [2.39, 3.915, 9.467], [9.496, 3.174, 1.388], [6.351, 0.977, 5.714], [7.295, 1.088, 8.794], [10.026, 5.057, 4.984], [2.54, 3.746, 5.963], [9.39, 4.137, 8.932]]}}, "run_times": ["melt and quench on the learned potential PET-MAD-S 1.6 (with VASP's single points, to correct its pressure), 6 runs (96 to 99 atoms): 3,174 to 14,586 s each on 4 vCPUs (AMD EPYC, Intel Xeon).", "r²SCAN+rVV10 relaxation in VASP, 6 runs (96 to 99 atoms): 242 to 354 s each on 16 vCPUs (AMD EPYC).", "r²SCAN response to a field in VASP, 4 runs (96 to 99 atoms): 1,216 to 1,468 s each on 16 vCPUs (AMD EPYC).", "r²SCAN+rVV10 force constants in VASP, 4 runs (96 to 99 atoms): 488 to 657 s each on 16 vCPUs (AMD EPYC).", "r²SCAN+rVV10 elastic constants in VASP, 6 runs (96 to 99 atoms): 667 to 2,979 s each on 16 vCPUs (AMD EPYC, Intel Xeon).", "HSE06 levels in VASP, 4 runs (96 to 99 atoms): 133 to 236 s each on 16 vCPUs (AMD EPYC, Intel Xeon).", "r²SCAN optical spectrum in VASP, 4 runs (96 to 99 atoms): 586 to 1,204 s each on 16 vCPUs (AMD EPYC, Intel Xeon)."]}